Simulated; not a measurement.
{"formula": "PdAuZn4", "space_group": "C2/m", "property": "relaxed structure and formation energy", "method": {"name": "r²SCAN", "program": "dft", "known_error": "On alloys and other crystals with few anions or none in our tests, it missed measured formation enthalpies by 0.05 eV per atom and volumes by 1.5% on average. Its competing phases and elements may have used any of our builds. Put on one zero, their energies agreed within 0.13 meV per atom in nine of ten, but about one magnetic run in fifty ended in another state."}, "notes": ["A learned potential took the relaxation's first steps, and DFT finished it. No distortion of lower symmetry was looked for, except any that an order of spins or orbitals brings, so the crystal may be unstable against one.", "The values with spin–orbit coupling rest on a further run, with no atom moved. All the others leave it out.", "The hull is built from a list of measured and predicted phases of these elements, in the same method. Most of those were relaxed by a learned potential and then loosely by DFT, which in a few left the potential's cell as it was.", "In our tests the cohesive energies of 22 transition metals missed by 0.4 eV per atom on average, and a compound carries its elements' errors in proportion.", "The states at the Fermi level are averaged over about 0.1 eV.", "A label such as Zn1 counts that element's sites, in the structure's order.", "The formation energy is relative to fcc Pd (ferromagnetic in r²SCAN, unlike the real metal; the moments lower that metal by about 10 meV per Pd atom), fcc Au and hcp Zn.", "Our list of phases has no other structure of this formula, so none was compared."], "values": {"formation_energy_eV_per_atom": -0.297, "energy_above_hull_meV_per_atom": 31, "cohesive_energy_eV_per_atom": 2.53, "band_gap_eV": 0.0, "states_at_fermi_level_per_eV_per_atom": 0.25, "unenhanced_sommerfeld_coefficient_mJ_per_K2_per_mol_of_atoms": 0.6, "density_g_per_cm3": 10.77, "volume_Å3_per_atom": 14.52, "magnetic_order": "none", "formation_energy_with_spin_orbit_eV_per_atom": -0.301, "band_gap_with_spin_orbit_eV": 0.0, "states_at_fermi_level_with_spin_orbit_per_eV_per_atom": 0.26, "dimensions_of_bonding": 3, "is_polar": false, "nearest_neighbours_Å": {"Zn–Zn": 2.61, "Pd–Zn": 2.65, "Au–Zn": 2.71}, "neighbours": {"Pd": "10 Zn (8 at 2.65 and 2 at 2.82 Å) and 2 Au at 3.00 Å", "Au": "10 Zn (4 at 2.71, 4 at 2.72 and 2 at 2.81 Å) and 2 Pd at 3.00 Å", "Zn1": "2 Pd at 2.65 Å, 7 Zn at 2.67 to 3.12 Å and 3 Au (2 at 2.72 and 1 at 2.81 Å)", "Zn2": "7 Zn at 2.61 to 3.12 Å, 3 Pd (2 at 2.65 and 1 at 2.82 Å) and 2 Au at 2.71 Å"}, "shortest_distances_of_other_pairs_Å": {"Pd–Pd": 3.43, "Au–Au": 3.43}, "lowest_mixture_of_other_formulas": [{"formula": "PdZn3", "space_group": "I4/mmm", "share_of_atoms": 0.667, "formation_energy_eV_per_atom": -0.376, "structure_is_from": "the Materials Project"}, {"formula": "AuZn", "space_group": "P2_13", "share_of_atoms": 0.333, "formation_energy_eV_per_atom": -0.232, "structure_is_by_analogy": true}], "energy_above_that_mixture_meV_per_atom": 31}, "structure": {"cell": {"a": 8.988, "b": 3.426, "c": 6.003, "beta": 109.48}, "sites": [["Pd", "2a", 0, 0, 0], ["Au", "2c", 0, 0, 0.5], ["Zn", "4i", 0.3318, 0, 0.6765], ["Zn", "4i", 0.3328, 0, 0.1569]], "relaxed_in": "r²SCAN", "before_relaxation": {"source": "a calculated one from the Alexandria database", "space_group": "C2/m", "cell": {"a": 9.33, "b": 3.207, "c": 6.475, "beta": 110.36}, "sites": [["Pd", "2a", 0, 0, 0], ["Au", "2c", 0, 0, 0.5], ["Zn", "4i", 0.3318, 0, 0.6767], ["Zn", "4i", 0.3336, 0, 0.1571]]}}, "notes_on_the_results": {"notes": ["The AuZn in the mixture lies 10 meV per atom below a measured form, which is in space group Pm-3m (COD 1510322).", "No lower state came from starting with parallel or opposed spins."]}, "run_times": {"relaxation_and_ground_state": ["The learned potential PET-MAD, first guess at the structure, which DFT may not use (6 atoms): 11 s on 4 vCPUs (AMD EPYC).", "r²SCAN single point, 8 runs (6 atoms): from 8 s (400 k-points, light settings) to 21 s (972 k-points) on 4 vCPUs (AMD EPYC), summing to 1.8 min.", "r²SCAN single point, 4 runs (12 atoms, 200 k-points, spin-polarised, light settings): 8 to 12 s each on 16 vCPUs (AMD EPYC), summing to 41 s.", "r²SCAN relaxation, 2 runs (6 atoms, 480 k-points): 9 s (2 steps) and 14 s (10 steps) on 16 vCPUs (AMD EPYC).", "r²SCAN single point with band energies (6 atoms, 576 k-points, bands at 614 k-points): 10 s on 16 vCPUs (AMD EPYC).", "r²SCAN single point with density of states (6 atoms, 240 k-points, 1,920-point k-mesh for the density of states): 7 s on 16 vCPUs (AMD EPYC).", "r²SCAN+SOC single point with density of states (6 atoms, 240 k-points, 1,920-point k-mesh for the density of states): 25 s on 16 vCPUs (AMD EPYC).", "Together these used 36 vCPU-minutes."]}}